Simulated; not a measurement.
{"formula": "BaSrSi", "space_group": "P4/nmm", "property": "electric field gradients and quadrupole couplings", "method": {"name": "r²SCAN", "program": "dft", "known_error": "In our tests on 74 crystals, 83 quadrupole couplings of various elements lay typically 10% from the measured ones, and within 25% four times in five, though small ones can be far off."}, "notes": ["The gradients are for atoms at rest. Vzz is the tensor's principal value of largest size. A coupling is the size of eQVzz/h, for the isotope's tabulated quadrupole moment Q (Stone, IAEA, INDC(NDS)-0833, 2021)."], "caution": "The crystal's structure or ground state is in some doubt; see the notes after the results.", "structure": {"origin_choice": 2, "cell": {"a": 5.252, "c": 8.106}, "sites": [["Ba", "2c", 0.25, 0.25, 0.373], ["Sr", "2a", 0.75, 0.25, 0], ["Si", "2c", 0.25, 0.25, 0.7717]], "relaxed_in": "r²SCAN", "starting_structure": "a calculated one from the Alexandria database"}, "values": {"sites": {"Ba": {"Vzz_1e21_V_per_m2": 3.49, "asymmetry": 0.0, "Vzz_axis": "along c (towards a neighbouring Si)", "isotope": "137Ba", "quadrupole_coupling_size_MHz": 19.9, "highest_NQR_line_MHz": 9.96}, "Sr": {"Vzz_1e21_V_per_m2": -0.054, "asymmetry": 0.0, "isotope": "87Sr", "quadrupole_coupling_size_MHz": 0.4, "highest_NQR_line_MHz": 0.067}, "Si": {"Vzz_1e21_V_per_m2": 0.078, "asymmetry": 0.0}}}, "ground_state": {"method": "r²SCAN", "program": "dft", "energy_above_hull_meV_per_atom": 37, "magnetic_order": "none"}, "notes_on_the_results": {"notes": ["The remaining notes are on the crystal's structure and ground state.", "The crystal lies 37 meV per atom above another structure of this formula, one built by analogy with a form of BaCaSi, in space group Pnma.", "In r²SCAN, a gap as narrow as this crystal's is often half the real one, or less."]}, "run_times": {"this_property": ["r²SCAN single point with electric field gradients (6 atoms, 1,694 k-points): 8 s on 16 vCPUs (AMD EPYC).", "r²SCAN single point with electric field gradients (6 atoms, 810 k-points): 16 s on 4 vCPUs (AMD EPYC).", "Together these used 3.2 vCPU-minutes."]}}